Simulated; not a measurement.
{"formula": "CaCo4Sn4Ge2", "space_group": "I-42m", "property": "orbital make-up of the electronic states", "method": {"name": "r²SCAN, with Löwdin's projections of the states", "program": "our DFT code", "known_error": "In our tests on 61 crystals, our DFT code and VASP agreed within 0.05 eV on a centre and 1 point on a share nine times in ten, but another choice of orbitals often changes a share by 10 to 60% of itself, and typically moves a centre by 0.1 eV, or by 0.3 for an early metal's d and 0.7 for a metal's p."}, "notes": ["Our DFT code projects the states on free atoms' orbitals, made orthogonal by Löwdin's method, and our own script averages over energy, so counts and shares are approximate.", "A shell's centre is the mean energy of the middle 80% of its filled states, over all its element's atoms, and its marks are the means around their 10% and 90% points. Its count includes its share of the bonds, so a formally empty shell has one too.", "Energies are from the Fermi level, and states are counted down to −12 eV, or −17 for Sn 5s, Sn 5p, Ge 4s and Ge 4p. A shell may have gaps between its marks, so its centre is a mean and needn't be a level. Weight in a distant band can pull a mark far out, and the centre too.", "Densities of states are of both spins, and are converged to about 5%, except beside narrow peaks and in dips. Those at the Fermi level are averaged over about 0.1 eV, so beside a steep edge they take in its tail.", "The rest of the states lies in shells that aren't named, such as most elements' outer s, or in no orbital, as between the atoms. Most metals' empty p shells aren't projected on, so their neighbours' counts and shares take in part of that weight.", "The empty d shell of Ca is projected on for the shares, and not for the counts.", "The d shell of Ca is wide enough to take in part of the neighbours' states, so its weight at the Fermi level can be too high.", "These states are calculated without spin–orbit coupling, which would split Sn 5p.", "The remaining notes are on the crystal's structure and ground state.", "r²SCAN puts the magnetic metals Cr, Fe and Co too low in energy beside many of their compounds, so one that has been made can seem unstable, most of all where that element is among its competing phases. r²SCAN puts grey tin, the reference for Sn, about 0.1 eV per atom too far below white tin, the metal (against the real difference in Mehl et al., arXiv:2010.07168). So a metal's formation energy can be about 0.1 eV too high for each Sn atom, as our fit to measured intermetallics also finds, with a wide scatter. That changes its energy above the hull only where elemental Sn is a competing phase."], "caution": "The crystal's structure or ground state is in some doubt; see the notes after the results.", "structure": {"cell": {"a": 6.377, "c": 9.416}, "sites": [["Ca", "2a", 0, 0, 0], ["Co", "8i", 0.1766, 0.1766, 0.4293], ["Sn", "8i", 0.1781, 0.1781, 0.7051], ["Ge", "4c", 0, 0.5, 0]], "relaxed_in": "r²SCAN", "starting_structure": "a calculated one from the Open Quantum Materials Database"}, "values": {"filled_shells": {"Co 3d": {"electrons_per_atom": 8.1, "centre_eV": -1.89, "lower_mark_eV": -3.7, "upper_mark_eV": -0.9}, "Sn 5s": {"electrons_per_atom": 1.5, "centre_eV": -7.82, "lower_mark_eV": -10.7, "upper_mark_eV": -3.4}, "Sn 5p": {"electrons_per_atom": 2.7, "centre_eV": -3.8, "lower_mark_eV": -8.5, "upper_mark_eV": -1.3}, "Ge 4s": {"electrons_per_atom": 1.5, "centre_eV": -9.13, "lower_mark_eV": -11.3, "upper_mark_eV": -4.6}, "Ge 4p": {"electrons_per_atom": 2.9, "centre_eV": -3.86, "lower_mark_eV": -7.9, "upper_mark_eV": -1.5}}, "states_at_the_fermi_level_per_eV_per_atom": 0.43, "mean_states_per_eV_per_atom_in_ranges_from_the_fermi_level": {"−1.5 to 0 eV": 0.92, "−0.3 to 0 eV": 0.36, "0 to 0.3 eV": 0.52, "0 to 1.5 eV": 0.53}, "shares_at_the_fermi_level_percent": {"Co 3d": 66, "Sn 5p": 15, "Ge 4p": 10, "Ca 3d": 3, "Sn 5s": 2, "Ge 4s": 1, "the rest": 3}, "states_at_the_fermi_level_per_eV_per_atom_of_its_element": {"Ca 3d": 0.14, "Co 3d": 0.77, "Sn 5s": 0.026, "Sn 5p": 0.18, "Ge 4s": 0.031, "Ge 4p": 0.22}}, "ground_state": {"method": "r²SCAN", "program": "our DFT code", "energy_above_hull_meV_per_atom": 66, "magnetic_order": "ferromagnetic", "kind_of_order_is_decided_in_this_method": false}, "notes_on_the_results": {"notes": ["Within 1.5 eV of the Fermi level the density of states, per eV and atom and averaged over about 0.1 eV, is highest (2.12) at −1.20 eV. It stays above half of that from −2.38 to −0.98 eV, which reaches beyond those 1.5 eV. Within 1.5 eV of the Fermi level it is lowest (0.11) at −0.60 eV.", "The remaining notes are on the crystal's structure and ground state.", "The magnetic order is undecided, since the lowest states are too close to rank with confidence. DFT often gives a metal weak moments that the real one lacks, so this one's may not be real."]}, "run_times": {"this_property": ["Our DFT code, r²SCAN single point with density of states, 2 runs (11 atoms, 8×8×8 k-mesh, 14×14×14 k-mesh for the density of states, spin-polarised): 2.3 to 2.5 min each on 16 vCPUs (AMD EPYC).", "Of these, the runs added for the analysis of the shells (methods run: r²SCAN) used 37 vCPU-minutes.", "Of these, the runs added for the analysis of the Fermi level (methods run: r²SCAN) used 40 vCPU-minutes.", "A calculation may also rest on runs that weren't added for it."]}}